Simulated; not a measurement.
{"fragment": "CH3C(O)2CHC(CH3)O", "formula": "C5H7O3", "face": "Ir(111)", "about": "Part of a network of reactions for the thermal atomic layer deposition of Ir on itself. The slab was cut from the crystal at rev-vdW-DF2's lattice (a = 3.859 Å), and is 11.1 Å thick, with its lowest 67% of atoms held. In rev-vdW-DF2's tests of this slab with Cl, CO and an adatom, a finer k-mesh than the energies' moved an energy of adsorption by up to 0.02 eV (1.0%), a wider cell (where the site was the same) by 0.05 eV (2.3%), and more held layers by 0.06 eV (2.9%), where the percentages are of those energies' mean size.", "method": "Plane-wave PAW DFT. rev-vdW-DF2 made the structures and vibrations, from starts that learned potentials proposed, and r²SCAN+rVV10, optB88-vdW and RPBE are single points on those structures. optB88-vdW is close kin to rev-vdW-DF2, so their agreement shows little, and RPBE has no dispersion, so it binds large fragments too weakly. A star marks what is adsorbed. Each fragment is alone in its cell on a clean face, where a film that grows is crowded and rough. Energies are electronic, with no zero-point energy unless they say so. The slab is Ir96, with its lowest 64 atoms held, in a cell of 1.03 nm² by 30 Å, with a dipole correction. Its k-mesh is 2×2 shifted for structures and 3×3 shifted for energies, which are extrapolated from a Gaussian smearing of 0.2 eV. Each energy had a search for lower electronic states. rev-vdW-DF2's also tested for a magnet, and the other methods have spin only where it found one. Free molecules and solids were relaxed in rev-vdW-DF2 too, in cells and meshes of their own, and each method has one cutoff for them and the slab. Atoms count as bonded within 1.22 times the sum of their covalent radii plus 0.1 Å, and hollows of different stacking aren't told apart. Wavenumbers are with the slab held still, so by the reduced mass the stretch of a bond to one of its atoms is too low, by up to about half where that atom is much the lighter.", "search": "The learned potential PET-MAD relaxed 64 starts, which were made by docking it at random sites. It then tried 32 changes to the lowest. Another learned potential relaxed 96 more starts. DFT relaxed 3 of the proposed structures.", "known_errors": ["Against 9 binding energies of H, O and small molecules on Ru, Rh and Ir, derived from measurements, the mean absolute error was 0.33 eV (29% of the mean size) in rev-vdW-DF2, 0.49 (43%) in r²SCAN+rVV10, 0.33 (29%) in optB88-vdW and 0.29 (25%) in RPBE. In rev-vdW-DF2, all of them were too strong. RPBE's error is mostly that of NH₃ and two alkanes, which it binds too weakly or not at all. In rev-vdW-DF2, 7 differences between them of over 0.2 eV (0.61 on average) were 25% off, and 100% had the right sign. So rev-vdW-DF2 missed our pass mark (0.2 eV and 25%, with differences under 50% off and 85% right in sign). Trends between faces are barely tested. No measured case had a halogen, a precursor or a large ligand, or was on Mo or a compound.", "A random 75 early fragments were searched again, about three times as hard and from another seed. In rev-vdW-DF2 that found a state over 0.1 eV lower (3% of a mean formation energy) in 6 of them, by at most 0.8 eV. The larger ones among them had had about 50 to 65 starts on PET-MAD, where later ones have 112."], "first_starts_that_became_something_else_on_PET-MAD": {"acac* + O*": 16, "cyclo[C(CH3)(O)CHC(CH3)(O)O]*": 2, "CH3C(O)CHOC(CH3)O*": 2, "cyclo[C(CH3)(O)CH(C(CH3)(O))O]*": 1, "others": 2}, "formation_energy_eV": {"reaction": "5 CH4(g) + 3 H2O(g) → CH3C(O)2CHC(CH3)O* + 9.5 H2(g)", "rev-vdW-DF2": 4.8, "r²SCAN+rVV10": 5.11, "optB88-vdW": 4.64, "RPBE": 7.53, "range": "2.89 eV, 52% of their mean size (0.47 eV without RPBE)", "signs": "agree"}, "in_rev-vdW-DF2": {"bonded": "O to 1 Ir (×3); C to 1 Ir", "bonds_to_the_slab_Å": {"O6–Ir(s)": [2.11], "C7–Ir(s)": [2.11], "O14–Ir(s)": [1.98], "O15–Ir(s)": [1.98]}, "own_bonds_Å": {"C1–C5": 1.5, "C5–O6": 1.26, "C5–C7": 1.48, "C7–C9": 1.6, "C9–C10": 1.53, "C9–O14": 1.4, "C9–O15": 1.4}, "bader_charge_e": -0.95, "bader_charges_e": {"C1": 0.01, "C5": 0.81, "O6": -1.05, "C7": -0.12, "C9": 1.02, "C10": 0.03, "O14": -0.93, "O15": -0.92}, "work_function_eV": {"clean": 5.75, "with_it": 4.73}, "d_band_centre_of_the_bonded_atoms_when_clean_eV": -2.13, "largest_move_of_a_slab_atom_Å": 0.09, "wavenumbers_cm-1": "70 114 135 142 147 215 219 237 254 265 310 375 388 475 556 579 604 630 680 704 831 845 892 958 993 1013 1056 1078 1105 1160 1262 1330 1340 1395 1418 1423 1435 1489 2924 2961 2971 3009 3037 3041 3062", "poses_and_their_eV_above_it_on_the_structures_mesh": [["O to 1 Ir (×3); C to 1 Ir", 0.0], ["O to 1 Ir (×3); C to 1 Ir", 0.32], ["C to 1 Ir (×2); O to 1 Ir (×3)", 0.34]], "structure_Å": "C1 0.00 0.00 3.96; H2 -0.70 -0.41 4.70; H3 1.01 0.10 4.38; H4 -0.36 1.01 3.68; C5 0.03 -0.80 2.70; O6 1.16 -0.93 2.15; C7 -1.22 -1.38 2.17; H8 -2.08 -0.92 2.66; C9 -1.30 -2.94 2.53; C10 -1.31 -3.19 4.04; H11 -1.44 -4.27 4.20; H12 -2.14 -2.66 4.51; H13 -0.36 -2.88 4.49; O14 -0.18 -3.60 2.01; O15 -2.51 -3.45 2.03; Ir(s) 1.38 -1.14 0.06; Ir(s) -1.38 -1.12 0.08; Ir(s) 0.03 -3.55 0.04; Ir(s) -2.75 -3.52 0.07"}, "run_times": ["a search for a fragment's poses with the learned potential PET-MAD (111 atoms): 418 s on 16 vCPUs (AMD EPYC).", "relaxations with a learned potential, and not DFT (111 atoms): 23 s on one shared H100.", "rev-vdW-DF2 relaxation of a slab, 4 runs (96 to 111 atoms): 58 to 170 s each on 16 vCPUs (AMD EPYC).", "rev-vdW-DF2 single point on a slab, with a search for lower electronic states, 3 runs (96 to 111 atoms): 37 to 490 s each on 16 vCPUs (AMD EPYC).", "r²SCAN+rVV10 single point on a slab, with a search for lower electronic states, 2 runs (96 to 111 atoms): 246 to 276 s each on 16 vCPUs (AMD EPYC).", "optB88-vdW single point on a slab, with a search for lower electronic states, 2 runs (96 to 111 atoms): 70 to 87 s each on 16 vCPUs (AMD EPYC).", "RPBE single point on a slab, with a search for lower electronic states, 2 runs (96 to 111 atoms): 52 to 81 s each on 16 vCPUs (AMD EPYC).", "rev-vdW-DF2 force constants of an adsorbate by finite differences in the DFT code, 3 runs (111 atoms): 656 to 965 s each on 16 vCPUs (AMD EPYC)."]}